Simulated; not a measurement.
{"formula": "Ag5NiBr8", "space_group": "Immm", "property": "electric field gradients and quadrupole couplings", "method": {"name": "r²SCAN+U+rVV10 (U = 2.4 eV on Ni)", "program": "our DFT code", "known_error": "In our tests on 74 crystals, none a known magnet or with a U, 83 quadrupole couplings lay typically 10% from the measured ones, but small ones can be far off, and in four salts with nearly degenerate d orbitals Fe's Mössbauer splittings were mostly 1.6 to 3 times too large."}, "notes": ["The gradients are for atoms at rest. Vzz is the tensor's principal value of largest size. A coupling is the size of eQVzz/h, for the isotope's tabulated quadrupole moment Q (Stone, IAEA, INDC(NDS)-0833, 2021). A site's number counts its element's sites in the structure's order.", "The gradient at Ni is less sure than the known error says. In our repeats of gradients over 0.3 × 10²¹ V/m² that passed our other checks, our DFT code's and VASP's sizes differed by over a quarter at 17 of 48 sites of Ni and 12 of 44 of Ir, against 4% of all others.", "The gradients are those of the magnetic state, whose order, uneven filling of the orbitals or slight distortion can give a site a gradient or an asymmetry that the structure's symmetry forbids. Where it makes a site's atoms differ, the largest is given. An NQR line leaves out the hyperfine field of that order, which would split it.", "The remaining notes are on the crystal's structure and ground state.", "r²SCAN+U+rVV10 can choose the wrong magnetic order, or give one to a crystal that really has none.", "With a U, an order of the d orbitals can distort a crystal far more than it really does."], "caution": "Some of these results are doubtful; see the notes after them.", "structure": {"cell": {"a": 8.011, "b": 8.058, "c": 10.845}, "sites": [["Ag", "2a", 0, 0, 0], ["Ag", "8k", 0.25, 0.25, 0.25], ["Ni", "2d", 0.5, 0, 0.5], ["Br", "4i", 0, 0, 0.2561], ["Br", "4j", 0.5, 0, 0.2601], ["Br", "8n", 0.2307, 0.275, 0]], "relaxed_in": "r²SCAN+U+rVV10 (U = 2.4 eV on Ni)", "starting_structure": "a calculated one from the Alexandria database"}, "values": {"sites": {"Ag1": {"Vzz_1e21_V_per_m2": 3.01, "asymmetry": 0.71}, "Ag2": {"Vzz_1e21_V_per_m2": 1.01, "asymmetry": 0.54}, "Ni": {"Vzz_1e21_V_per_m2": 1.49, "asymmetry": 0.13, "isotope": "61Ni", "quadrupole_coupling_size_MHz": 5.84, "highest_NQR_line_MHz": 2.93}, "Br1": {"Vzz_1e21_V_per_m2": -13.8, "asymmetry": 0.03, "Vzz_axis": "along c (towards a neighbouring Ag)", "isotope": "79Br", "quadrupole_coupling_size_MHz": 103, "highest_NQR_line_MHz": 51.4}, "Br2": {"Vzz_1e21_V_per_m2": -1.09, "asymmetry": 0.68, "Vzz_axis": "along c (towards a neighbouring Ni)", "isotope": "79Br", "quadrupole_coupling_size_MHz": 8.15, "highest_NQR_line_MHz": 4.38}, "Br3": {"Vzz_1e21_V_per_m2": -20.2, "asymmetry": 0.75, "Vzz_axis": "towards a neighbouring Ag", "isotope": "79Br", "quadrupole_coupling_size_MHz": 151, "highest_NQR_line_MHz": 82.1}}}, "ground_state": {"method": "r²SCAN+U+rVV10", "program": "our DFT code", "energy_above_hull_meV_per_atom": 16, "magnetic_order": "antiferromagnetic", "kind_of_order_is_decided_in_this_method": false}, "notes_on_the_results": {"notes": ["At Br2, a coarser mesh of k-points changes the gradient by 15%.", "By Löwdin's projections, Br1's p orbital along the axis of Vzz holds 1.89 electrons, and the two across it 1.81 each on average; Br2's p orbital along the axis of Vzz holds 1.84 electrons, and the two across it 1.84 each on average; Br3's p orbital along the axis of Vzz holds 1.92 electrons, and the two across it 1.79 each on average. These counts move charge from anions to cations, so they compare only between sites with like neighbours, and to about 0.03 electron. In our tests an imbalance of under 0.2 electron followed the gradient poorly.", "At Ag1, Ag2 and Ni, a coarser mesh of k-points may change the gradient by up to a quarter, or by 0.04 × 10²¹ V/m² where it is small.", "The remaining notes are on the crystal's structure and ground state.", "The crystal's relaxation began in space group I-4m2 with 14 atoms in the primitive cell, and didn't keep that symmetry.", "The magnetic order is undecided, since the lowest states are too close to rank with confidence.", "The electrons with a U may settle in several states, and this is the lowest that a search found in this cell.", "The ground state's Fermi level lies about 0.4 eV below a gap of about 1.3 eV, with 2 holes between them for every 28 atoms.", "The crystal comes out as a metal with its U, which suits insulators: a U favours moments, and an order of charges or orbitals that would open a gap can be missed."]}, "run_times": {"this_property": ["Our DFT code, r²SCAN+U+rVV10 single point with electric field gradients, 2 runs (28 atoms, spin-polarised): 73 s (150 k-points) and 2.1 min (72 k-points) on 16 vCPUs.", "Our DFT code, r²SCAN+U+rVV10 single point (28 atoms, 144 k-points, spin-polarised): 4.5 min on 16 vCPUs (Intel Xeon).", "Together these used 2.1 vCPU-hours."]}}